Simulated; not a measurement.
{"formula": "C14S4F8", "space_group": "P2_1/c", "property": "effective masses", "method": {"name": "r²SCAN+rVV10 without spin–orbit coupling or phonons, as the bare bands' conductivity masses, averaged over each edge's carriers at 300 K", "program": "The DFT code and BoltzTraP2 26.3.1"}, "notes": ["A carrier's mass is the harmonic mean over directions.", "The distance to the next band is the least at one k-point, among the states within 0.1 eV of the edge.", "A density-of-states mass gives the effective density of states at 300 K, and can lie under the conductivity mass where a band isn't parabolic.", "Values are capped at 50 mₑ. A heavier mass is only rough, and the interpolation's noise can make it far too light.", "Coordinates of k are in the reciprocal axes of the conventional cell.", "The remaining notes are on the crystal's structure and ground state.", "In a crystal of molecules, the gap in r²SCAN+rVV10 was typically 35 to 45% narrower than by G₀W₀ in our tests."], "structure": {"cell": {"a": 12.343, "b": 3.867, "c": 14.665, "beta": 98.49}, "sites": [["C", "4e", 0.0185, 0.0115, 0.4592], ["C", "4e", 0.1875, 0.507, 0.1296], ["C", "4e", 0.226, 0.0161, 0.5447], ["C", "4e", 0.2526, 0.6633, 0.2035], ["C", "4e", 0.3285, 0.6182, 0.0361], ["C", "4e", 0.3554, 0.7071, 0.6947], ["C", "4e", 0.3935, 0.7285, 0.6105], ["S", "4e", 0.0561, 0.1445, 0.6438], ["S", "4e", 0.1452, 0.198, 0.4473], ["F", "4e", 0.2172, 0.6969, 0.2845], ["F", "4e", 0.3662, 0.6058, 0.9557], ["F", "4e", 0.4157, 0.5546, 0.766], ["F", "4e", 0.4901, 0.5946, 0.6009]], "relaxed_in": "r²SCAN+rVV10", "starting_structure": "a measured one from the Crystallography Open Database"}, "values": {"electron_mass_mₑ": 3.7, "electron_masses_by_direction_mₑ": {"along b": 1.4, "at 21° from the normal to the bc plane": 13, "at 15° from [10−1]": "over 50"}, "electron_density_of_states_mass_mₑ": 5.0, "effective_density_of_conduction_states_at_300_K_per_cm3": 2.8e+20, "conduction_bottom_at": "zone-boundary point k = (0.5, 0, 0)", "distance_to_the_next_conduction_band_eV": 0.0, "hole_mass_mₑ": 14, "hole_masses_by_direction_mₑ": {"along b": 4.8, "at 4° from c": "over 50", "at 4° from the normal to the bc plane": "over 50"}, "hole_density_of_states_mass_mₑ": 12, "effective_density_of_valence_states_at_300_K_per_cm3": 1.1e+21, "valence_top_at": "zone-boundary point k = (0.5, 0.5, 0)", "distance_to_the_next_valence_band_eV": 0.0}, "ground_state": {"method": "r²SCAN+rVV10", "program": "dft", "energy_above_hull_meV_per_atom": 339, "magnetic_order": "none"}, "notes_on_the_results": {"notes": ["Electrons, whose edge lies at the zone-boundary point k = (0.5, 0, 0): 1.37 mₑ along b, 12.7 at 21° from the normal to the bc plane and 130 at 15° from [10−1], with a harmonic mean of 3.66. Their density-of-states mass, with all bands and valleys, is 4.96 mₑ. At the edge's own wavevector, the next band lies 0.04 eV higher. Among the states within 0.1 eV of the edge, that vertical distance falls to zero.", "Holes, whose edge lies at the zone-boundary point k = (0.5, 0.5, 0): 4.84 mₑ along b, 120 at 4° from c and 540 at 4° from the normal to the bc plane, with a harmonic mean of 13.8. Their density-of-states mass, with all bands and valleys, is 12.4 mₑ. Two bands meet at the edge, to within 5 meV.", "The remaining notes are on the crystal's structure and ground state.", "Its volume ends 5% smaller than in the measured structure from which it began. The calculation leaves out thermal and zero-point expansion."], "on_the_method": {"known_error": "We have no test on crystals of molecules or on bands as narrow as its electrons' and holes', whose masses depend strongly on the functional, and whose real carriers often hop as small polarons."}}, "run_times": {"this_property": ["r²SCAN+rVV10 single point with band energies, 6 runs (52 atoms, 18 k-points): from 14 s (bands at 1 k-point) to 1.9 min (bands at 320 k-points) on 16 vCPUs, summing to 5.3 min.", "BoltzTraP2, band interpolation and Boltzmann transport (52 atoms, 7 bands, 329 irreducible k-points): 3 s on 4 vCPUs (Intel Xeon).", "Together these used 86 vCPU-minutes."]}}